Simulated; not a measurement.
{"formula": "NH4LiBeF4", "space_group": "Pna2_1", "property": "piezoelectric response", "method": {"name": "r²SCAN, from the Berry phases and stresses of strained cells, the Born charges and the vibrations at Γ, at 0 K", "program": "dft", "known_error": "In our tests of r²SCAN on three crystals like wurtzite, d₃₃ was 2 to 20% from the measured one, and a soft crystal's coefficients, or those whose electrons' and atoms' parts largely cancel, can be much further off."}, "notes": ["The H nuclei's zero-point motion is left out, and can change the response greatly where a hydrogen bond is short or a group of atoms turns easily.", "The coefficients are the independent ones of one domain, in Voigt's notation, with x along a and y in the plane of a and b. e is for a held strain, and d for a free crystal. Both change sign in the inverted crystal.", "The remaining notes are on the crystal's structure and ground state.", "The gap in r²SCAN is typically 20 to 30% too narrow, by our tests."], "structure": {"cell": {"a": 8.693, "b": 8.954, "c": 5.108}, "sites": [["Li", "4a", 0.1906, 0.0856, 0], ["Be", "4a", 0.201, 0.9148, 0.5002], ["N", "4a", 0.0029, 0.7338, 0.0108], ["H", "4a", 0.002, 0.2321, 0.3202], ["H", "4a", 0.0103, 0.8254, 0.1298], ["H", "4a", 0.0953, 0.3245, 0.559], ["H", "4a", 0.0988, 0.6681, 0.0414], ["F", "4a", 0.0218, 0.909, 0.4978], ["F", "4a", 0.2395, 0.2698, 0.1224], ["F", "4a", 0.2421, 0.4322, 0.7123], ["F", "4a", 0.2454, 0.5529, 0.1609]], "relaxed_in": "r²SCAN", "starting_structure": "a calculated one from the Materials Cloud three-dimensional crystals database, as copied in the data set Massive Atomic Diversity"}, "values": {"largest_longitudinal_e_C_per_m2": 0.35, "largest_longitudinal_d_pC_per_N": 9.7, "largest_shear_d_pC_per_N": 17.7, "size_of_hydrostatic_d_pC_per_N": 6.2, "largest_longitudinal_g_mV_m_per_N": 182, "largest_thickness_coupling_k2_percent": 4.4, "largest_shear_thickness_coupling_k2_percent": 8.8, "largest_clamped_film_e31f_C_per_m2": 0.36, "largest_harvesting_figure_GPa": 2.5, "e_C_per_m2": {"e15": 0.08, "e24": 0.26, "e31": 0.16, "e32": 0.38, "e33": 0.03}, "d_pC_per_N": {"d15": 5.3, "d24": 17.7, "d31": 2.0, "d32": 10.0, "d33": -5.9}, "elastic_constants_GPa": {"C11": 54.4, "C12": 23.6, "C13": 32.1, "C22": 49.7, "C23": 29.1, "C33": 55.7, "C44": 14.8, "C55": 14.8, "C66": 20.6}}, "ground_state": {"method": "r²SCAN", "program": "dft", "energy_above_hull_meV_per_atom": 0, "magnetic_order": "none"}, "notes_on_the_results": {"notes": ["The longitudinal e is largest in size along (x, y, z) = (0.00, 0.81, 0.59), at +0.35 C/m². Of that, −0.09 comes from the electrons with the atoms held, and +0.44 from the atoms' shifts.", "A plate's most nearly longitudinal thickness vibration has a coupling k² of up to 4.4%, with the plate's normal along (x, y, z) = (0.00, 0.83, 0.56). Along it, the static permittivity with the cell held is 5.5, and the stiffness against stretching is 54 GPa. A shear thickness vibration's k² is up to 8.8%, with the normal along b. Its motion is along (x, y, z) = (0.00, 0.00, 1.00), with an e of 0.26 C/m² in size and a stiffness at zero field of 14.8 GPa. The static permittivity along that normal is 5.4.", "In a film that its substrate holds in the plane, the transverse coefficient e₃₁,f, which is the charge on its faces for a stretch in the plane, is up to 0.36 C/m² in size, with the film's normal along c. With that normal, e₃₁,f is +0.36 C/m² for a stretch along (x, y, z) = (0.00, 1.00, 0.00), against +0.14 for one across that. Of the +0.36, −0.10 comes from the electrons with the atoms held, and +0.46 from the atoms' shifts. The harvesting figure e₃₁,f²/ε is up to 2.5 GPa, with the normal along c, where the film's relative permittivity is 5.8.", "In size, the largest longitudinal d is 9.7 pC/N, along (x, y, z) = (0.00, 0.85, 0.53). The largest voltage coefficient g of a plate with electrodes on its faces, which is d over the free crystal's permittivity, both along its normal, is 182 mV m/N, along (x, y, z) = (0.00, 0.85, 0.52). The largest shear coefficient of any cut is 17.7 pC/N in size, with the field along b, and the shear in a plane that contains the field. The hydrostatic coefficient, which is the polarisation that an equal pressure on all sides gives, is 6.2 pC/N in size. The least principal strain coefficient for a field along the polar axis is too unsure to count as a result, since a small error in the forces would change it by more than a quarter. The smaller entries of d are as uncertain, though the largest is firm.", "Those oversensitive figures came out as follows: the least principal strain coefficient −5.9 pC/N."]}, "run_times": {"this_property": ["r²SCAN DFPT Γ-point phonons, permittivity and Born charges with their ground state (44 atoms, 24 k-points, further k-points of its own for the field's response): 96 s on 16 vCPUs (AMD EPYC).", "r²SCAN single point with Berry-phase polarisation (44 atoms, 45 k-points): 23 s on 4 vCPUs (AMD EPYC).", "r²SCAN single point with Berry-phase polarisation, 6 runs (44 atoms, 45 k-points): 9 to 11 s each on 16 vCPUs (AMD EPYC), summing to 59 s.", "Together these used 43 vCPU-minutes."]}}